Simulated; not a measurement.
{"formula": "Ce2NpN4", "space_group": "Pbam", "property": "Bader charges", "method": {"name": "r²SCAN, with Bader's analysis of the density", "program": "our DFT code", "known_error": "In our tests on over 100 crystals, our DFT code's and VASP's mean charges of an element differed by 0.01 e in the median, and by about 0.3 e at most, in perchlorates, where our DFT code's match a calculation with all the electrons."}, "notes": ["A Bader charge is not an oxidation state: in a salt it's usually smaller, and in an alloy it also counts how the atoms share the space.", "Our own script averages the atoms' charges, and gives any maximum of the density on a bond between two like atoms of a non-metal or metalloid to those atoms.", "Electrons between the atoms, as in an electride, count as an atom's unless the density has a maximum there.", "The values leave out spin–orbit coupling.", "The remaining notes are on the crystal's structure and ground state.", "r²SCAN leaves the 4f electron of trivalent Ce at the Fermi level, which can make an insulator a metal. A partly filled 4f shell has several states in r²SCAN, and a calculation can end in one that is up to 0.1 eV per atom above the lowest.", "A partly filled 5f shell has several states in r²SCAN, and a calculation can end in one that is up to 0.1 eV per atom above the lowest, with another gap and another ranking of the magnetic orders. In our tests, r²SCAN's volumes for metals with moments on uranium, plutonium or americium ran from 6% too small to 15% too large.", "The ground state's moments on neptunium are the spins alone, without the orbital moments that spin–orbit coupling brings. The real moments on neptunium, and their order, may be quite different, and in many such metals they vanish.", "DFT can miss strong correlation in the 5f bands of neptunium, so the real states at the Fermi level may be quite different.", "r²SCAN can give a metal moments that are too large, or that the real one lacks, and can choose the wrong order."], "structure": {"cell": {"a": 5.93, "b": 10.122, "c": 3.569}, "sites": [["Ce", "4g", 0.0595, 0.3258, 0], ["Np", "2b", 0, 0, 0.5], ["N", "4g", 0.2386, 0.0408, 0], ["N", "4h", 0.1445, 0.8128, 0.5]], "relaxed_in": "r²SCAN", "starting_structure": "a calculated one from the Alexandria database"}, "values": {"mean_charges_e": {"Ce": 1.91, "Np": 2.28, "N": -1.53}, "mean_basin_volumes_Å3": {"Ce": 17.7, "Np": 15.6, "N": 14.0}}, "ground_state": {"method": "r²SCAN", "program": "our DFT code", "energy_above_hull_meV_per_atom": 0, "magnetic_order": "ferromagnetic"}, "run_times": {"this_property": ["Our DFT code, r²SCAN single point with Bader charges (14 atoms, 420 k-points, spin-polarised): 1.8 min on 16 vCPUs (Intel Xeon)."]}}